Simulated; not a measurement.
{"formula": "C11H8IN3O2", "space_group": "P-1", "property": "effective masses", "method": {"name": "r²SCAN+rVV10 without spin–orbit coupling or phonons, as the bare bands' conductivity masses, averaged over each edge's carriers at 300 K", "program": "The DFT code and BoltzTraP2 26.3.1"}, "notes": ["A carrier's mass is the harmonic mean over directions.", "The distance to the next band is the least at one k-point, among the states within 0.1 eV of the edge.", "A density-of-states mass gives the effective density of states at 300 K, and can lie under the conductivity mass where a band isn't parabolic.", "Spin–orbit coupling on its heavy atoms can change the masses markedly.", "Values are capped at 50 mₑ. A heavier mass is only rough, and the interpolation's noise can make it far too light.", "Coordinates of k are in the reciprocal axes of the conventional cell.", "The remaining notes are on the crystal's structure and ground state.", "In a crystal of molecules, the gap in r²SCAN+rVV10 was typically 35 to 45% narrower than by G₀W₀ in our tests."], "values": {"electron_mass_mₑ": 6.9, "electron_masses_by_direction_mₑ": {"at 29° from the normal to the bc plane": 4.4, "at 12° from c": 8.6, "at 14° from [1−10]": 11}, "electron_density_of_states_mass_mₑ": 7.2, "effective_density_of_conduction_states_at_300_K_per_cm3": 4.8e+20, "conduction_bottom_at": "near k = (0.37, −0.19, 0.34)", "distance_to_the_next_conduction_band_eV": 0.02, "hole_mass_mₑ": "over 50", "hole_masses_by_direction_mₑ": {"at 9° from [110]": "over 50", "at 20° from [1−10]": "over 50", "at 6° from the normal to the ab plane": "over 50"}, "hole_density_of_states_mass_mₑ": 20, "effective_density_of_valence_states_at_300_K_per_cm3": 2.2e+21, "valence_top_at": "near k = (0.32, 0.33, 0.12)", "distance_to_the_next_valence_band_eV": 0.09}, "structure": {"cell": {"a": 6.695, "b": 7.887, "c": 10.979, "alpha": 83.86, "beta": 78.02, "gamma": 85.41}, "sites": [["C", "2i", 0.0058, 0.0263, 0.2808], ["C", "2i", 0.0226, 0.626, 0.1311], ["C", "2i", 0.0267, 0.7744, 0.0486], ["C", "2i", 0.0941, 0.1901, 0.5512], ["C", "2i", 0.1097, 0.7468, 0.439], ["C", "2i", 0.1464, 0.0502, 0.6307], ["C", "2i", 0.2095, 0.9658, 0.2716], ["C", "2i", 0.2254, 0.5756, 0.132], ["C", "2i", 0.2515, 0.2674, 0.4597], ["C", "2i", 0.2609, 0.8254, 0.3504], ["C", "2i", 0.3669, 0.0548, 0.1759], ["H", "2i", 0.0311, 0.8651, 0.7814], ["H", "2i", 0.0991, 0.1493, 0.9803], ["H", "2i", 0.1483, 0.6388, 0.5012], ["H", "2i", 0.2943, 0.4689, 0.1816], ["H", "2i", 0.3045, 0.003, 0.6231], ["H", "2i", 0.3477, 0.9374, 0.8959], ["H", "2i", 0.4189, 0.7773, 0.3415], ["H", "2i", 0.4909, 0.6985, 0.0254], ["O", "2i", 0.3211, 0.1787, 0.1074], ["O", "2i", 0.4448, 0.0098, 0.8282], ["N", "2i", 0.2193, 0.8126, 0.0018], ["N", "2i", 0.3367, 0.6912, 0.0537], ["N", "2i", 0.3819, 0.3278, 0.3856], ["I", "2i", 0.233, 0.4933, 0.7688]], "relaxed_in": "r²SCAN+rVV10", "starting_structure": "a measured one from the Crystallography Open Database"}, "ground_state": {"method": "r²SCAN+rVV10", "program": "dft", "energy_above_hull_meV_per_atom": 301, "magnetic_order": "none"}, "notes_on_the_results": {"notes": ["Holes, whose edge lies at a point near k = (0.32, 0.33, 0.12): 51 mₑ at 9° from [110], 180 at 20° from [1−10] and 590 at 6° from the normal to the ab plane, with a harmonic mean of 110. Their density-of-states mass, with all bands and valleys, is 19.5 mₑ. At the edge's own wavevector, the next band lies 0.17 eV lower. Among the states within 0.1 eV of the edge, that vertical distance falls to about 0.09 eV."], "on_the_method": {"known_error": "We have no test on crystals of molecules or on bands as narrow as its electrons' and holes', whose masses depend strongly on the functional, and whose real carriers often hop as small polarons."}}, "run_times": {"this_property": ["r²SCAN+rVV10 single point with band energies, 5 runs (50 atoms, 18 k-points): from 9 s (bands at 50 k-points) to 87 s (bands at 320 k-points) on 16 vCPUs, summing to 3.5 min.", "BoltzTraP2, band interpolation and Boltzmann transport (50 atoms, 4 bands, 297 irreducible k-points): 3 s on 4 vCPUs (AMD EPYC).", "Together these used 56 vCPU-minutes."]}}